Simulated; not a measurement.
{"material": "amorphous Si₆₀B₄₀ oxide", "nominal_atomic_percent": {"B": 14.29, "O": 64.29, "Si": 21.43}, "how_its_cells_were_made": "The learned potential PET-MAD-S 1.6 cooled 6 melts of about 98 atoms (starting temperature 4300 to 4500 K) at 120 K/ps, with its pressure corrected to DFT's, to 45% of their starting temperature, and then to 300 K in a few ps. VASP, in r²SCAN+rVV10 without spin, then relaxed each glass's atoms and volume at 0 K. Springs kept the hot anions from pairing. So fast a quench leaves more disorder than a real glass has, and the composition may really crystallise or unmix.", "cell": "Number 3 of 6. One cell's values scatter about the glass's.", "atoms_in_the_cell": {"B": 14, "O": 63, "Si": 21}, "structure": {"method": "A learned potential's quench, last relaxed in r²SCAN+rVV10 by our DFT code.", "cubic_cell_side_angstrom": 11.235, "positions_angstrom": {"B": [[8.62, 10.93, 10.84], [2.31, 5.6, 10.37], [0.28, 10.78, 8.71], [7.24, 10.82, 8.85], [6.29, 5.88, 8.28], [4.37, 1.07, 6.33], [10.5, 8.63, 7.87], [9.13, 3.75, 1.31], [8.47, 0.19, 6.67], [0.66, 3.42, 4.96], [5.69, 6.11, 5.98], [7.87, 8.55, 10.78], [4.05, 8.93, 2.99], [8.81, 8.61, 2.93]], "O": [[2.85, 4.69, 7.21], [5.38, 5.94, 9.29], [3.66, 0.03, 6.86], [0.16, 11.03, 10.04], [10.21, 0.8, 3.03], [8.09, 0.08, 5.36], [4.83, 3.55, 8.41], [11.23, 10.25, 1.33], [1.32, 5.21, 11.21], [6.16, 9.59, 4.9], [9.15, 0.42, 0.62], [1.55, 4.45, 4.98], [7.26, 4.91, 8.38], [0.96, 8.15, 3.91], [6.49, 0.58, 3.36], [10.5, 7.81, 8.95], [10.39, 8.12, 6.6], [9.92, 7.89, 2.64], [5.61, 3.78, 10.92], [0.19, 3.0, 3.75], [5.9, 3.15, 2.34], [10.32, 4.27, 0.92], [6.57, 1.51, 0.8], [7.95, 0.26, 9.81], [8.79, 9.92, 2.57], [10.65, 9.96, 8.03], [2.7, 9.11, 8.33], [3.52, 8.58, 4.19], [5.59, 0.82, 5.78], [8.19, 7.36, 10.21], [1.7, 9.06, 10.81], [8.81, 9.55, 10.83], [1.87, 9.54, 5.96], [10.47, 6.77, 0.11], [3.3, 4.69, 10.25], [5.13, 4.83, 5.99], [9.03, 3.04, 2.46], [9.01, 5.88, 6.75], [10.49, 6.31, 4.65], [9.23, 3.38, 7.53], [9.57, 0.93, 7.0], [6.09, 10.12, 9.15], [9.65, 5.35, 9.28], [9.18, 2.51, 4.95], [0.48, 6.06, 2.31], [7.77, 7.98, 3.54], [2.39, 6.88, 5.75], [4.75, 10.72, 0.1], [4.25, 8.44, 10.25], [6.62, 8.77, 0.04], [5.31, 8.47, 2.73], [7.99, 3.91, 0.58], [1.34, 0.05, 8.0], [6.15, 6.65, 7.15], [3.92, 2.37, 6.33], [0.19, 2.84, 6.14], [5.79, 6.86, 4.84], [2.3, 6.79, 9.68], [2.21, 0.19, 0.54], [0.39, 5.77, 6.96], [7.65, 10.79, 7.56], [3.36, 9.73, 2.14], [4.23, 1.01, 2.12]], "Si": [[4.8, 4.49, 9.74], [9.71, 6.82, 9.94], [1.81, 5.45, 6.24], [6.56, 11.16, 4.85], [5.77, 1.5, 2.25], [9.88, 2.41, 6.41], [9.96, 2.31, 3.54], [2.16, 8.29, 4.98], [5.42, 9.52, 10.51], [11.09, 7.1, 3.37], [0.03, 5.57, 0.84], [4.21, 3.85, 6.94], [6.25, 8.2, 4.05], [1.0, 10.44, 0.07], [8.81, 4.85, 7.99], [10.38, 6.53, 6.24], [6.56, 3.17, 0.8], [9.87, 10.94, 1.9], [2.42, 10.32, 7.27], [3.63, 11.04, 1.22], [2.72, 8.35, 9.76]]}}, "density": {"method": "The volume that VASP's r²SCAN+rVV10 gave after the learned potential's quench.", "known_error": "It was 4% from the measured density (root mean square) in 45 oxide glasses and dense films.", "g_per_cm3": 2.05}, "thermal_conductivity": {"method": "Calculated by the harmonic theory of Allen and Feldman, in r²SCAN+rVV10 without spin, by our plane-wave PAW DFT code. That relaxed the cell's atoms again at its volume, to 0.003 eV/Å, and found its force constants by perturbation theory, at 500 eV and Γ. They were interpolated to 4×4×4 wavevectors, with the long-ranged forces of the Born charges. A mode's diffusivity sums its couplings to the others by the heat flux, and we gave that sum's delta function a Gaussian's standard deviation of 1.8 meV, which is four spacings of the lower half of the modes. The modes have Bose–Einstein statistics, and the structure is frozen at every temperature. Anharmonicity, the long free paths of sound waves, any electrons' heat and a film's interfaces are left out.", "known_error": "It usually reads low, and it failed its check on films. For about 55 bulk oxide glasses at room temperature, it gave a median 0.8 of the measured value, and 0.65 to 1.1 for eight in ten. About a quarter of those were measured as diffusivities, which we multiplied by our own heat capacities. For 19 oxide and nitride films the median was 0.8 too, but that range was 0.5 to 1.6, and it predicted the changes between one laboratory's films no better than assuming none. In–Zn and In–Ga–Zn oxides read 0.45 to 0.75, and no oxide of Hf or Zr could be checked. Other temperatures are nearly unchecked, and the cold values can be much lower still, as Si₃N₄'s was at 100 K.", "at_300_k_w_per_m_k": 0.764, "along_x_y_and_z_at_300_k_w_per_m_k": [0.727, 0.71, 0.856], "by_temperature_w_per_m_k": {"100 K": 0.386, "150 K": 0.527, "200 K": 0.628, "250 K": 0.705, "300 K": 0.764, "400 K": 0.85, "500 K": 0.907, "600 K": 0.947}}, "dielectric_response": {"method": "Perturbation theory in r²SCAN+rVV10 by our DFT code, on a shifted 2×2×2 mesh, with the ions' part from the harmonic modes at Γ. One soft mode can dominate that part in a cell.", "known_error": "These weren't themselves checked against measurements. In 356 oxide cells both constants were a median 2% above those of a method in VASP, whose static constant erred by about 25% against measured oxides. That one was 1.6 to 1.8 times too high for five of nine films with much La or Zr, and only 0.4 to 0.6 of the four highest measured constants, those of Nb₂O₅, SrTa₂O₆, LaLuO₃ and a bismuth borate.", "electronic_dielectric_constant": 2.11, "static_dielectric_constant": 3.52, "mean_born_charges_e": {"B": 2.21, "O": -1.56, "Si": 3.21}}, "run_times": ["r²SCAN+rVV10 relaxation, perturbation theory with a field and Allen–Feldman sums in our DFT code (98 atoms): 454 s on 16 vCPUs (AMD EPYC)."]}